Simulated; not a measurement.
{"formula": "Sr2CuFeO3S", "space_group": "P4/nmm", "property": "vacancy", "of": {"defect": "Cu vacancy", "charge": 0}, "method": {"name": "r²SCAN supercell, relaxed in a fixed cell", "program": "dft", "known_error": "In 25 pure metals the vacancy's energy was 0.3 eV from the measured one on average and up to 1.1 eV off, and five vacancies other than O's in compounds with a gap were 0.2 to 1.1 eV too low; no alloy or metallic compound was checked, and of magnetic compounds only two oxides, whose O vacancies were 0.3 and 0.9 eV too high."}, "notes": ["It is in an antiferromagnetic supercell of 128 atoms that repeats every 11.0 Å.", "In the compound the chemical potential of Cu is at most its element's, and wherever it is lower, the vacancy costs less by as much.", "This functional tends to spread holes that may really be localised, with a distortion and a deep level, and no starting structure was made to localise a single one.", "Only the neutral defect was calculated, though in a crystal with a gap a charged one may cost less.", "The remaining notes are on the crystal's structure and ground state.", "r²SCAN can choose the wrong magnetic order, or give one to a crystal that really has none."], "caution": "The crystal's structure or ground state is in some doubt; see the notes after the results.", "structure": {"origin_choice": 2, "cell": {"a": 3.883, "c": 15.69}, "sites": [["Sr", "2c", 0.25, 0.25, 0.1842], ["Sr", "2c", 0.25, 0.25, 0.4118], ["Cu", "2a", 0.75, 0.25, 0], ["Fe", "2c", 0.25, 0.25, 0.6897], ["O", "2c", 0.25, 0.25, 0.5687], ["O", "4f", 0.75, 0.25, 0.2884], ["S", "2c", 0.25, 0.25, 0.9102]], "relaxed_in": "r²SCAN", "starting_structure": "a calculated one from the Materials Project"}, "values": {"formation_energy_with_its_atom_put_in_its_element_eV": 0.13, "the_same_with_no_atom_moved_eV": 0.23, "element_as": "fcc Cu (space group Fm-3m)", "change_of_net_moment_muB": null}, "ground_state": {"method": "r²SCAN", "program": "dft", "energy_above_hull_meV_per_atom": 0, "magnetic_order": "antiferromagnetic"}, "notes_on_the_results": {"notes": ["Relaxing moves the nearest atoms: 4 S by 0.03 Å outwards; 4 Cu by 0.11 Å inwards.", "It has no net moment in this cell, where both spins share an odd number of electrons equally, though a lone vacancy would have at least one unpaired. The crystal's gap in r²SCAN is 0.99 eV, and the vacancy leaves 1.0 holes in the valence band or near it. Electrons or holes crowd the band of so small a cell, and an estimate of that, 0.06 eV, has been taken off the energy.", "A learned potential (PET-OMat) gave DFT its first guess, and found no other low minimum by pushing the atoms around this vacancy.", "The remaining notes are on the crystal's structure and ground state.", "Without a U, the gap in r²SCAN of a compound with moments on an open d shell can be several times too narrow."]}, "run_times": {"this_property": ["The learned potential PET-OMat, relaxations of a supercell with a vacancy (127 atoms, 1 defect position): 75 s on 16 vCPUs (AMD EPYC).", "r²SCAN relaxation in a fixed cell, 2 runs (8 k-points, spin-polarised, 4 steps): 2.6 min (128 atoms) and 2.8 min (127 atoms) on 16 vCPUs (AMD EPYC).", "r²SCAN single point, 3 runs (127 atoms, spin-polarised): from 76 s (8 k-points) to 9.7 min (36 k-points) on 16 vCPUs, summing to 13 min.", "r²SCAN single point, 2 runs (32 atoms, spin-polarised): 54 s (32 k-points) and 6.7 min (144 k-points) on 4 vCPUs.", "Together these used 5.7 vCPU-hours.", "Its runs, timed or not, include those on the perfect crystal, but not any shared ones behind its element's energy."]}}